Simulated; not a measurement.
{"formula": "BaAg2SiTe2S2", "space_group": "C2", "property": "band gap under pressure", "method": {"name": "r²SCAN+rVV10, from cells of slightly less and more volume with the shape and atoms relaxed, at 0 K", "program": "dft", "known_error": "In our tests of r²SCAN on nine mostly stiff crystals without moments, the gap's dE/d ln V was on average 1.0 eV from the measured one and its dE/dP 7 meV per GPa, though a soft crystal's error per GPa can be many times that."}, "notes": ["The slopes leave out spin–orbit coupling, which can change them.", "The remaining notes are on the crystal's structure and ground state.", "r²SCAN+rVV10 puts Cu's and Ag's filled d levels too high, so such a compound's gap is typically 0.6 to 1.1 eV too narrow, and can close."], "caution": "Some of these results are doubtful; see the notes after them.", "structure": {"cell": {"a": 9.589, "b": 8.264, "c": 7.206, "beta": 131.65}, "sites": [["Ag", "2a", 0, 0, 0], ["Ag", "2a", 0, 0.3542, 0], ["Ba", "2b", 0, 0.6373, 0.5], ["Si", "2b", 0, 0.1102, 0.5], ["Te", "4c", 0.2089, 0.2832, 0.887], ["S", "4c", 0.1774, 0.9712, 0.4855]], "relaxed_in": "r²SCAN+rVV10", "starting_structure": "a calculated one from the Open Quantum Materials Database"}, "values": {"gap_slope_with_pressure_meV_per_GPa": -39.5, "gap_slope_with_log_volume_eV": 1.14, "least_direct_gap_slope_with_log_volume_eV": 1.14, "hydrostatic_bulk_modulus_GPa": 28.9}, "ground_state": {"method": "r²SCAN+rVV10", "program": "dft", "energy_above_hull_meV_per_atom": 72, "band_gap_eV": 1.0, "band_gap_with_spin_orbit_eV": 0.99, "magnetic_order": "none"}, "notes_on_the_results": {"notes": ["With 2% less and more volume (steps of 0.02 in ln V), and the shape and atoms relaxed, the pressure changes by +0.62 and −0.54 GPa, which is a bulk modulus of 28.9 GPa. Each 1% of volume changes a by 0.42%, b by 0.43% and c by −0.04%, and the angles too.", "The r²SCAN+rVV10 gap changes by −19 meV when squeezed and by +27 meV when stretched, so dE/d ln V is 1.14 eV and dE/dP is −39.5 meV per GPa.", "The gap stays direct, so the least direct gap has nearly the same slope.", "Its elastic constants didn't settle whether the structure is mechanically stable, and these results are for it with its symmetry kept."]}, "run_times": {"this_property": ["r²SCAN+rVV10 relaxation in a fixed cell, 7 runs (8 atoms, 180 k-points): from 15 s (3 steps) to 28 s (5 steps) on 16 vCPUs (AMD EPYC), summing to 2.4 min.", "r²SCAN+rVV10 single point with band energies (8 atoms, 5×5×5 k-mesh, bands at 59 k-points): 11 s on 16 vCPUs (AMD EPYC).", "r²SCAN+rVV10 single point with band energies, 2 runs (8 atoms, bands at 59 k-points): 22 s (60 k-points) and 22 s (48 k-points) on 4 vCPUs (AMD EPYC).", "Together these used 45 vCPU-minutes."]}}